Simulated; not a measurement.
{"formula": "CaMg3SiN4", "space_group": "I4_1/a", "property": "self-trapping of a carrier as a small polaron", "of": {"carrier": "electron"}, "method": {"name": "r²SCAN supercell at one k-point, searched from several distortions in PBEsol, with the carrier's self-interaction avoided by taking its energy from an orbital of the distorted, neutral cell and its forces from a run with a twentieth of it, and corrected for the cell's size", "program": "VASP 6.6.1, with our DFT code for the permittivities, and pydefect 0.10.1 for the correction", "known_error": "In 34 cases in oxides and halides, of which only three were free holes, it agreed with measurement on whether a carrier traps itself."}, "notes": ["A starting distortion around a single atom was calculated for Ca, and for no other element.", "Only a few of the crystal's bonds and sites were distorted, so a trap elsewhere isn't ruled out.", "The remaining notes are on the crystal's structure and ground state.", "The gap in r²SCAN is typically 20 to 30% too narrow, by our tests."], "values": {"trapping_energy_eV": 0.0}, "structure": {"origin_choice": 2, "cell": {"a": 11.376, "c": 13.413}, "sites": [["Ca", "16f", 0.2255, 0.0148, 0.4037], ["Mg", "16f", 0.0067, 0.3841, 0.3221], ["Mg", "16f", 0.0155, 0.0886, 0.0605], ["Mg", "16f", 0.0294, 0.094, 0.5612], ["Si", "16f", 0.0399, 0.0693, 0.8032], ["N", "16f", 0.0398, 0.3992, 0.9137], ["N", "16f", 0.0539, 0.4289, 0.699], ["N", "16f", 0.0877, 0.4226, 0.1843], ["N", "16f", 0.0992, 0.42, 0.4537]], "relaxed_in": "r²SCAN", "starting_structure": "a measured one from the Crystallography Open Database"}, "ground_state": {"method": "r²SCAN", "program": "our DFT code", "energy_above_hull_meV_per_atom": 0, "magnetic_order": "none"}, "notes_on_the_results": {"notes": ["The supercell has 72 atoms, and its images lie 10.5 Å apart. In that cell, at one mean-value k-point, away from Γ, VASP relaxed two starting distortions with PBEsol, in which none bound the electron, and then the likeliest of them with r²SCAN. In r²SCAN, at that k-point, the undistorted cell's lowest empty orbital is 56% on N, 28% on Ca and 13% on Mg, counting only what lies within spheres about the atoms, which would miss much of it if it is s-like.", "No self-trapped electron was found. Held on a pair of Ca that were 3.38 Å apart, it costs 0.45 eV more than a free electron at the conduction-band bottom, and is on the verge of spreading out. So the trapping energy is given as 0. A large polaron, wider than the cell, isn't ruled out."]}, "run_times": {"this_property": ["Our DFT code, r²SCAN single point (72 atoms, 16 k-points): 9 s on 16 vCPUs (AMD EPYC).", "Our DFT code, r²SCAN DFPT Γ-point phonons, permittivity and Born charges with their ground state (72 atoms, 16 k-points, further k-points of its own for the field's response): 6.1 min on 16 vCPUs (AMD EPYC).", "pydefect, finite-size charge corrections: 3 s on 4 vCPUs (AMD EPYC)."]}}